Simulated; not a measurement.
{"series": "The ions of Os(OH)ₙ, in the gas", "what_changes": "the number of OH ligands, n", "about": "These values are gathered from the members' own records, and the series may have further members that aren't given here. A pair of members is compared in the methods that have both. The methods disagree on it if two put it in opposite orders, each by more than any stated margin, and it's otherwise too close to tell if one is within that margin. Signs are counted likewise. A percentage is null where the mean size is within the margin. Agreement between methods doesn't show that they're right.", "quantities": [{"quantity": "the vertical ionisation energy, in eV", "methods_and_checks": ["Single points in PySCF, in a triple-zeta basis with diffuse functions (quadruple zeta for CCSD(T)), on ωB97X-D3(BJ) structures, with a shared spin–orbit shift and, unless the value is vertical, zero-point energy. A member may never have been made. The check that follows covers only the members that are marked as within it. On 24 measured vertical ionisation energies of transition metals' compounds (d⁰ and d¹⁰ halides and oxides, metallocenes and two carbonyls), ωB97M-V is off by a mean of 0.22 eV (2.3%), which passes the limit of 5% that was set beforehand, as do its trends."], "members": [{"member": "Os(OH)", "note": "The spin–orbit shift, which is only rough for a transition metal's ions, is 0.31 eV for this value.", "ωB97M-V": 8.43, "PBE0-D3(BJ)": 8.31, "r²SCAN-D4": 8.42, "B2GP-PLYP-D3(BJ)": 8.42, "CCSD(T)": 8.44}, {"member": "Os(OH)2", "note": "The lowest state of Os(OH)2⁺ at the neutral's structure differs from the neutral's by more than one electron's orbital, so a spectrum's first strong band may be another's. The quintet of Os(OH)2 lies too close to its triplet to be sure of its spin.", "ωB97M-V": 8.39, "PBE0-D3(BJ)": 8.19, "r²SCAN-D4": 8.17, "B2GP-PLYP-D3(BJ)": 8.28, "CCSD(T)": 8.31}, {"member": "Os(OH)3", "ωB97M-V": 8.19, "PBE0-D3(BJ)": 8.07, "r²SCAN-D4": 7.86, "B2GP-PLYP-D3(BJ)": 8.06, "CCSD(T)": 8.15}, {"member": "Os(OH)4", "note": "The methods disagree on the spin of Os(OH)4: the singlet is lower in ωB97M-V, by up to 0.02 eV. The relaxed Os(OH)4 is taken as the triplet in every method. ωB97M-V is 0.39 eV from CCSD(T) for this value, so the main value is unsure. Its own record has more doubts.", "ωB97M-V": 9.17, "PBE0-D3(BJ)": 8.94, "r²SCAN-D4": 8.61, "B2GP-PLYP-D3(BJ)": 8.72, "CCSD(T)": 8.79}], "agreement": {"margin": 0.05, "all methods": {"on_each_member's_sign": {"agree": 4, "disagree": 0}, "on_each_pair's_order": {"agree": 5, "disagree": 0, "too_close_to_tell": 1}}, "PBE0-D3(BJ) against ωB97M-V": {"on_each_member's_sign": {"agree": 4, "disagree": 0}, "on_each_pair's_order": {"agree": 5, "disagree": 0, "too_close_to_tell": 1}, "mean_difference": -0.167, "mean_absolute_difference_as_percent_of_the_mean_size": 2.0, "mean_absolute_difference_in_changes_between_members_as_percent_of_their_mean_size": 13.8}, "r²SCAN-D4 against ωB97M-V": {"on_each_member's_sign": {"agree": 4, "disagree": 0}, "on_each_pair's_order": {"agree": 5, "disagree": 0, "too_close_to_tell": 1}, "mean_difference": -0.28, "mean_absolute_difference_as_percent_of_the_mean_size": 3.3, "mean_absolute_difference_in_changes_between_members_as_percent_of_their_mean_size": 59.1}, "B2GP-PLYP-D3(BJ) against ωB97M-V": {"on_each_member's_sign": {"agree": 4, "disagree": 0}, "on_each_pair's_order": {"agree": 5, "disagree": 0, "too_close_to_tell": 1}, "mean_difference": -0.175, "mean_absolute_difference_as_percent_of_the_mean_size": 2.0, "mean_absolute_difference_in_changes_between_members_as_percent_of_their_mean_size": 45.0}, "CCSD(T) against ωB97M-V": {"on_each_member's_sign": {"agree": 4, "disagree": 0}, "on_each_pair's_order": {"agree": 5, "disagree": 0, "too_close_to_tell": 1}, "mean_difference": -0.123, "mean_absolute_difference_as_percent_of_the_mean_size": 1.5, "mean_absolute_difference_in_changes_between_members_as_percent_of_their_mean_size": 40.6}}}, {"quantity": "the adiabatic ionisation energy, in eV", "methods_and_checks": ["Single points in PySCF, in a triple-zeta basis with diffuse functions (quadruple zeta for CCSD(T)), on ωB97X-D3(BJ) structures, with a shared spin–orbit shift and, unless the value is vertical, zero-point energy. A member may never have been made. Each ion has the lowest form that any start reached. Other isomers weren't searched for, and may lie lower. The check that follows covers only the members that are marked as within it. On 23 measured adiabatic ionisation energies of transition metals' compounds (small oxides, carbonyls, Cp compounds and three monofluorides), ωB97M-V is off by a mean of 0.22 eV (2.9%), which passes the limit of 5% that was set beforehand, as do its trends."], "members": [{"member": "Os(OH)", "ωB97M-V": 8.37, "PBE0-D3(BJ)": 8.25, "r²SCAN-D4": 8.37, "B2GP-PLYP-D3(BJ)": 8.37, "CCSD(T)": 8.41}, {"member": "Os(OH)2", "note": "The methods disagree on the spin of Os(OH)2⁺: the quartet is lower in PBE0-D3(BJ), by up to 0.02 eV. The relaxed Os(OH)2⁺ is taken as the doublet in every method. The quintet of Os(OH)2 lies too close to its triplet to be sure of its spin.", "ωB97M-V": 8.11, "PBE0-D3(BJ)": 8.11, "r²SCAN-D4": 8.02, "B2GP-PLYP-D3(BJ)": 7.96, "CCSD(T)": 8.06}, {"member": "Os(OH)3", "ωB97M-V": 7.89, "PBE0-D3(BJ)": 7.78, "r²SCAN-D4": 7.64, "B2GP-PLYP-D3(BJ)": 7.83, "CCSD(T)": 7.95}, {"member": "Os(OH)4", "note": "The methods disagree on the spin of Os(OH)4: the singlet is lower in ωB97M-V, by up to 0.02 eV. The relaxed Os(OH)4 is taken as the triplet in every method. The quintet of Os(OH)4 lies too close to its triplet to be sure of its spin.", "ωB97M-V": 8.26, "PBE0-D3(BJ)": 8.06, "r²SCAN-D4": 8.01, "B2GP-PLYP-D3(BJ)": 8.07, "CCSD(T)": 8.29}], "agreement": {"margin": 0.05, "all methods": {"on_each_member's_sign": {"agree": 4, "disagree": 0}, "on_each_pair's_order": {"agree": 5, "disagree": 0, "too_close_to_tell": 1}}, "PBE0-D3(BJ) against ωB97M-V": {"on_each_member's_sign": {"agree": 4, "disagree": 0}, "on_each_pair's_order": {"agree": 5, "disagree": 0, "too_close_to_tell": 1}, "mean_difference": -0.107, "mean_absolute_difference_as_percent_of_the_mean_size": 1.3, "mean_absolute_difference_in_changes_between_members_as_percent_of_their_mean_size": 38.4}, "r²SCAN-D4 against ωB97M-V": {"on_each_member's_sign": {"agree": 4, "disagree": 0}, "on_each_pair's_order": {"agree": 5, "disagree": 0, "too_close_to_tell": 1}, "mean_difference": -0.147, "mean_absolute_difference_as_percent_of_the_mean_size": 1.8, "mean_absolute_difference_in_changes_between_members_as_percent_of_their_mean_size": 57.2}, "B2GP-PLYP-D3(BJ) against ωB97M-V": {"on_each_member's_sign": {"agree": 4, "disagree": 0}, "on_each_pair's_order": {"agree": 6, "disagree": 0}, "mean_difference": -0.1, "mean_absolute_difference_as_percent_of_the_mean_size": 1.2, "mean_absolute_difference_in_changes_between_members_as_percent_of_their_mean_size": 41.5}, "CCSD(T) against ωB97M-V": {"on_each_member's_sign": {"agree": 4, "disagree": 0}, "on_each_pair's_order": {"agree": 6, "disagree": 0}, "mean_difference": 0.02, "mean_absolute_difference_as_percent_of_the_mean_size": 0.6, "mean_absolute_difference_in_changes_between_members_as_percent_of_their_mean_size": 21.4}}}, {"quantity": "the adiabatic electron affinity, in eV", "methods_and_checks": ["Single points in PySCF, in a triple-zeta basis with diffuse functions (quadruple zeta for CCSD(T)), on ωB97X-D3(BJ) structures, with a shared spin–orbit shift and, unless the value is vertical, zero-point energy. A member may never have been made. Each ion has the lowest form that any start reached. Other isomers weren't searched for, and may lie lower. The check that follows covers only the members that are marked as within it. On 36 measured adiabatic electron affinities of transition metals' compounds (mostly oxides and carbonyls, with only two halides), ωB97M-V is off by a mean of 0.20 eV (9.8%), which passes the limit of 12% that was set beforehand, as do its trends."], "members": [{"member": "Os(OH)", "ωB97M-V": 1.07, "PBE0-D3(BJ)": 1.07, "r²SCAN-D4": 1.06, "B2GP-PLYP-D3(BJ)": 1.06, "CCSD(T)": 1.24}, {"member": "Os(OH)2", "note": "The spin–orbit shift, which is only rough for a transition metal's ions, is 0.32 eV for this value. The quintet of Os(OH)2 lies too close to its triplet to be sure of its spin.", "ωB97M-V": 1.46, "PBE0-D3(BJ)": 1.44, "r²SCAN-D4": 1.38, "B2GP-PLYP-D3(BJ)": 1.51, "CCSD(T)": 1.6}, {"member": "Os(OH)3", "note": "The triplet of Os(OH)3⁻ lies too close to its singlet to be sure of its spin.", "ωB97M-V": 1.13, "PBE0-D3(BJ)": 1.1, "r²SCAN-D4": 1.01, "B2GP-PLYP-D3(BJ)": 1.28, "CCSD(T)": 1.35}, {"member": "Os(OH)4", "note": "The methods disagree on the spin of Os(OH)4: the singlet is lower in ωB97M-V, by up to 0.02 eV. The relaxed Os(OH)4 is taken as the triplet in every method. The quintet of Os(OH)4 lies too close to its triplet to be sure of its spin.", "ωB97M-V": 2.5, "PBE0-D3(BJ)": 2.31, "r²SCAN-D4": 2.15, "B2GP-PLYP-D3(BJ)": 2.38, "CCSD(T)": 2.52}], "agreement": {"margin": 0.05, "all methods": {"on_each_member's_sign": {"agree": 4, "disagree": 0}, "on_each_pair's_order": {"agree": 5, "disagree": 0, "too_close_to_tell": 1}}, "PBE0-D3(BJ) against ωB97M-V": {"on_each_member's_sign": {"agree": 4, "disagree": 0}, "on_each_pair's_order": {"agree": 5, "disagree": 0, "too_close_to_tell": 1}, "mean_difference": -0.06, "mean_absolute_difference_as_percent_of_the_mean_size": 3.9, "mean_absolute_difference_in_changes_between_members_as_percent_of_their_mean_size": 12.6}, "r²SCAN-D4 against ωB97M-V": {"on_each_member's_sign": {"agree": 4, "disagree": 0}, "on_each_pair's_order": {"agree": 5, "disagree": 0, "too_close_to_tell": 1}, "mean_difference": -0.14, "mean_absolute_difference_as_percent_of_the_mean_size": 9.1, "mean_absolute_difference_in_changes_between_members_as_percent_of_their_mean_size": 22.9}, "B2GP-PLYP-D3(BJ) against ωB97M-V": {"on_each_member's_sign": {"agree": 4, "disagree": 0}, "on_each_pair's_order": {"agree": 6, "disagree": 0}, "mean_difference": 0.0175, "mean_absolute_difference_as_percent_of_the_mean_size": 5.4, "mean_absolute_difference_in_changes_between_members_as_percent_of_their_mean_size": 18.8}, "CCSD(T) against ωB97M-V": {"on_each_member's_sign": {"agree": 4, "disagree": 0}, "on_each_pair's_order": {"agree": 6, "disagree": 0}, "mean_difference": 0.138, "mean_absolute_difference_as_percent_of_the_mean_size": 8.9, "mean_absolute_difference_in_changes_between_members_as_percent_of_their_mean_size": 13.6}}}, {"quantity": "the peak of the total cross section for ionisation by electrons, in Å²", "methods_and_checks": ["The binary-encounter-Bethe (BEB) model, on PySCF's Hartree–Fock orbitals with its threshold moved to DFT's ionisation energy, or on G₀W₀'s levels from ωB97X-D3(BJ). Both have core potentials beyond Ne. On 1 measured peak cross section of a transition metal's compound, BEB on Hartree–Fock's levels is off by 0.30 Å² (2.0%), but that is too few to judge."], "members": [{"member": "Os(OH)", "BEB on Hartree–Fock's levels": 7.5, "BEB on G₀W₀'s levels": 9.53}, {"member": "Os(OH)2", "note": "The quintet of Os(OH)2 lies too close to its triplet to be sure of its spin.", "BEB on Hartree–Fock's levels": 8.89, "BEB on G₀W₀'s levels": 10.8}, {"member": "Os(OH)3", "BEB on Hartree–Fock's levels": 10.6, "BEB on G₀W₀'s levels": 13.0}, {"member": "Os(OH)4", "note": "The methods disagree on the spin of Os(OH)4: the singlet is lower in ωB97M-V, by up to 0.02 eV. The relaxed Os(OH)4 is taken as the triplet in every method. The quintet of Os(OH)4 lies too close to its triplet to be sure of its spin.", "BEB on Hartree–Fock's levels": 11.4, "BEB on G₀W₀'s levels": 14.2}], "agreement": {"BEB on G₀W₀'s levels against BEB on Hartree–Fock's levels": {"on_each_member's_sign": {"agree": 4, "disagree": 0}, "on_each_pair's_order": {"agree": 6, "disagree": 0}, "mean_difference": 2.28, "mean_absolute_difference_as_percent_of_the_mean_size": 23.8, "mean_absolute_difference_in_changes_between_members_as_percent_of_their_mean_size": 22.7}}}, {"quantity": "the mean static electronic polarisability, in Å³", "methods_and_checks": ["ωB97M-V without its VV10 term, in PySCF, with all electrons in x2c-TZVPPall and diffuse functions. The polarisability is the electronic part alone, from the dipole in small static fields. The check that follows covers only the members that are marked as within it. On 16 measured polarisabilities (of hydrides, halides, three metallocenes and OsO4), ωB97M-V is off by a mean of 0.31 Å³ (3.6%), which passes the limit of 6% that was set beforehand, as do its trends."], "members": [{"member": "Os(OH)", "ωB97M-V": 8.61}, {"member": "Os(OH)2", "note": "The quintet of Os(OH)2 lies too close to its triplet to be sure of its spin.", "ωB97M-V": 7.79}, {"member": "Os(OH)3", "ωB97M-V": 8.32}, {"member": "Os(OH)4", "note": "The methods disagree on the spin of Os(OH)4: the singlet is lower in ωB97M-V, by up to 0.02 eV. The relaxed Os(OH)4 is taken as the triplet in every method. The quintet of Os(OH)4 lies too close to its triplet to be sure of its spin.", "ωB97M-V": 9.47}]}]}